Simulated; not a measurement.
{"formula": "BaMn2O4(O2)2", "space_group": "Fddd", "property": "electronic permittivity and Born charges", "method": {"name": "HSE06 perturbation theory, with the ions held, on the structure from r²SCAN, in its magnetic order and averaged over that order's domains", "program": "dft", "known_error": "In our tests of HSE06 on 15 magnetic insulators, beside four in which it gave no value or didn't finish, the electronic permittivity was typically 6% from the measured one, and no crystal's mean error was much over 10%, except in two compounds of Eu, whose values were 20 and 51% too high."}, "notes": ["The indices and the reflectance, at normal incidence, hold well below the gap and above the vibrations, and the polarisability is by Clausius and Mossotti's relation. A single permittivity is a mean over directions, and the single index and the reflectance follow from the mean electronic permittivity. The principal indices are listed lowest first, and the birefringence is their spread.", "Tensors have x along a and y in the plane of a and b, and a Born tensor is that of the atom at its site's listed position, with a row for each direction of the field. An element's sites are numbered in the structure's order.", "The structure's stability wasn't tested in HSE06.", "The remaining notes are on the crystal's structure and ground state.", "r²SCAN can choose the wrong magnetic order, or give one to a crystal that really has none."], "caution": "Some of these results are doubtful; see the notes after them.", "values": {"electronic_permittivity": 4.31, "refractive_index": 2.08, "principal_refractive_indices": [1.754, 1.806, 2.567], "birefringence": 0.813, "reflectance_below_the_gap": 0.122, "electronic_polarisability_Å3_per_formula_unit": 18.5, "electronic_permittivity_tensor": [[6.59, 0, 0], [0, 3.26, 0], [0, 0, 3.08]], "born_charges_e": [{"site": "Ba", "mean": 3.09, "tensor": [[2.66, 0, 0], [0, 3.94, 0], [0, 0, 2.67]]}, {"site": "Mn", "mean": 3.65, "tensor": [[7.09, 0, -0.3], [0, 2.14, 0], [-0.2, 0, 1.72]]}, {"site": "O1", "mean": -0.42, "tensor": [[-0.43, -0.03, -0.48], [0.01, -0.13, 0.01], [0.73, 0.09, -0.69]]}, {"site": "O2", "mean": -2.18, "tensor": [[-3.78, -0.23, 0.01], [-0.27, -1.93, 0.25], [0, 0.35, -0.84]]}]}, "structure": {"origin_choice": 2, "cell": {"a": 5.327, "b": 14.167, "c": 15.655}, "sites": [["Ba", "8a", 0.125, 0.125, 0.125], ["Mn", "16f", 0.125, 0.379, 0.125], ["O", "32h", 0.0021, 0.1215, 0.4916], ["O", "32h", 0.1189, 0.0387, 0.8998]], "relaxed_in": "r²SCAN", "starting_structure": "a calculated one from the Open Quantum Materials Database"}, "ground_state": {"method": "r²SCAN", "program": "dft", "energy_above_hull_meV_per_atom": 161, "magnetic_order": "antiferromagnetic"}, "notes_on_the_results": {"notes": ["Where the gap without exact exchange is narrow or closed, as it is here, HSE06's electronic permittivity can be far off.", "The remaining notes are on the crystal's structure and ground state.", "Another structure of this formula, one from the Materials Project in space group Fddd too but with its atoms arranged differently, lies 34 meV per atom below the crystal.", "In its magnetic order, a distortion strains the crystal by up to 0.2% and shifts atoms by up to 0.07 Å, which is averaged out in the structure that is given.", "Without a U, the gap in r²SCAN of a compound with moments on an open d shell can be several times too narrow."]}, "run_times": {"this_property": ["HSE06 single point (44 atoms, 12 k-points, spin-polarised): 72 s on 16 vCPUs (AMD EPYC).", "HSE06 DFPT permittivity and Born charges with their ground state (44 atoms, 12 k-points, further k-points of its own for the field's response, spin-polarised): 15 min on 32 vCPUs (AMD EPYC).", "Together these used 8.3 vCPU-hours."]}}